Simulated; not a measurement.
{"formula": "Ba2AgTl3", "space_group": "Cm", "property": "optical response and colour of a metal", "method": {"name": "r²SCAN", "program": "dft", "known_error": "In our tests on 21 metals, its reflectance near 633 nm missed the measured one by 4 percentage points in the median, but by 19 to 28 in copper, TiN and AuAl₂, and in an earlier test by 38 in VN."}, "notes": ["The spectrum is that of independent particles, without local fields or spin–orbit coupling. The free electrons' damping isn't calculated, but taken as 0.1 eV. The transitions between bands are smeared by 0.1 eV, and their lifetimes, which would smooth peaks and dips, are left out.", "A reflectance is a flat surface's at normal incidence, and the colour is that of its mirror reflection in daylight. They and ε are means over polarisations. The film is free-standing and has that mean ε, and the sunlight is AM1.5G. The sphere is far smaller than the wavelength, and a value for a range is a mean over photon energy. The dip is the lowest clear local minimum from 390 to 750 nm, and its place is only rough.", "The lowest plasmon is taken as the first energy at which ε₁ rises through zero with an ε₂ under 2, or under 5 if that zero is sharp. The strongest peak of energy loss can lie far higher. Over 8 eV ε₁ often grazes zero, so the plasmon can be many eV wide, and another zero could have counted. Its energy hasn't been tested against measurement."], "values": {"unscreened_plasma_energy_of_free_electrons_eV": 2.43, "least_unscreened_plasma_energy_over_polarisations_eV": 1.99, "polarisation_of_plasmon_and_onset": "in the direction in which the crystal conducts best", "lowest_plasmon_eV": 9.14, "interband_onset_eV": null, "reflectance_percent": {"450 nm": 57, "550 nm": 54, "633 nm": 56, "650 nm": 57}, "permittivity_at_633_nm": {"ε1": -2.7, "ε2": 19}, "dip_in_reflectance": {"wavelength_nm": 570, "reflectance_percent": 54}, "interband_ε2": {"0.5 eV": 41, "0.75 eV": 35, "1 eV": 33, "1.25 eV": 29, "1.5 eV": 27, "2 eV": 19, "3 eV": 12, "5 eV": 3.8}, "plasmonic_quality_−ε1/ε2_at_633_nm": 0.14, "colour_CIELAB": {"L*": 79, "a*": 1, "b*": -1, "C*": 2}, "sunlight_absorbed_by_an_opaque_piece_percent": 43, "daylight_through_a_10_nm_film_percent": 25, "width_of_hyperbolic_range_eV": 0.0, "absorption_of_a_small_sphere_in_water_um2_per_um3": {"400 to 700 nm": 17, "700 to 1350 nm": 4.6}, "mean_interband_ε2_from_800_to_2500_nm": 32}, "structure": {"cell": {"a": 12.132, "b": 5.199, "c": 8.376, "beta": 131.94}, "sites": [["Ba", "2a", 0, 0, 0], ["Ba", "2a", 0.0817, 0, 0.5823], ["Ag", "2a", 0.3727, 0, 0.569], ["Tl", "2a", 0.3789, 0, 0.1885], ["Tl", "2a", 0.6922, 0, 0.9939], ["Tl", "2a", 0.7189, 0, 0.4069]], "relaxed_in": "r²SCAN", "starting_structure": "a calculated one from the Alexandria database"}, "ground_state": {"method": "r²SCAN", "program": "dft", "energy_above_hull_meV_per_atom": 17, "magnetic_order": "none"}, "notes_on_the_results": {"notes": ["The free electrons' plasma energy is 2.43 eV (2.9 along b, 2.3 at 16° from a and 2.0 at 57° from c). The plasmon is given for light polarised in the direction in which the crystal conducts best. That polarisation's ε₁ first rises through zero at 0.36 eV, but with an ε₂ of 38 that is too damped to count as a plasmon. The lowest zero that is sharp, or has little loss, is the plasmon at 9.14 eV.", "Up to 8 eV, the mean ε₂ of the transitions between bands has a local peak of 41 at 0.6 eV. For light polarised in the direction in which the crystal conducts best, the ε₂ of the transitions between bands is already over 1 at 0.3 eV, the lowest energy that is looked at, so no onset is given. A clear window, in which it stays under 1 just above the plasmon, is looked for only where the plasmon lies under 5 eV.", "At 633 nm, depending on the polarisation, the reflectance runs from 53 to 58%, a contrast of 5 points.", "The absorption of a small sphere of it in water has no strong, clear peak between 0.5 and 5 eV, but rises to 131 μm² per μm³ by 5 eV. The sphere's plasmon needs ε₁ near −3.5 and a small ε₂.", "From 2.07 eV to 2.63 eV, ε₁ is negative for one polarisation and positive for another, and that is the widest of several such stretches. But to count as hyperbolic it has to be larger in size than ε₂ in both, and no such range is 0.05 eV wide. Within that stretch it comes nearest at 2.52 eV, where ε is −7.5 + 17i at 32° from a and 2.0 + 15i at 10° from c."]}, "run_times": {"this_property": ["r²SCAN single point with independent-particle optics (6 atoms, 320 k-points, 80-point k-mesh for the optics, 103 bands, k·p interpolation between the k-points): 2.2 min on 4 vCPUs (Intel Xeon)."]}}